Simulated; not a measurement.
{"formula": "La4RhSi3", "space_group": "Pmm2", "property": "electric field gradients and quadrupole couplings", "method": {"name": "r²SCAN", "program": "dft", "known_error": "In our tests on 74 crystals, none a known magnet or with a U, 83 quadrupole couplings lay typically 10% from the measured ones, but small ones can be far off, and in four salts with nearly degenerate d orbitals Fe's Mössbauer splittings were mostly 1.6 to 3 times too large."}, "notes": ["The gradients are for atoms at rest. Vzz is the tensor's principal value of largest size. A coupling is the size of eQVzz/h, for the isotope's tabulated quadrupole moment Q (Stone, IAEA, INDC(NDS)-0833, 2021). A site's number counts its element's sites in the structure's order.", "The gradients are those of the magnetic state, whose order, uneven filling of the orbitals or slight distortion can give a site a gradient or an asymmetry that the structure's symmetry forbids. Where it makes a site's atoms differ, the largest is given. An NQR line leaves out the hyperfine field of that order, which would split it.", "The remaining notes are on the crystal's structure and ground state.", "r²SCAN can give a metal moments that are too large, or that the real one lacks, and can choose the wrong order."], "caution": "Some of these results are doubtful; see the notes after them.", "structure": {"cell": {"a": 4.077, "b": 4.48, "c": 11.182}, "sites": [["La", "1a", 0, 0, 0], ["La", "1b", 0, 0.5, 0.4904], ["La", "1c", 0.5, 0, 0.7066], ["La", "1d", 0.5, 0.5, 0.216], ["Rh", "1a", 0, 0, 0.2801], ["Si", "1b", 0, 0.5, 0.7868], ["Si", "1c", 0.5, 0, 0.4102], ["Si", "1d", 0.5, 0.5, 0.9173]], "relaxed_in": "r²SCAN", "starting_structure": "a calculated one from the Alexandria database"}, "values": {"sites": {"La1": {"Vzz_1e21_V_per_m2": -0.52, "asymmetry": 0.48, "Vzz_axis": "along a", "isotope": "139La", "quadrupole_coupling_size_MHz": 2.59, "highest_NQR_line_MHz": 0.542}, "La2": {"Vzz_1e21_V_per_m2": 9.6, "asymmetry": 0.0, "Vzz_axis": "along c (towards a neighbouring Si)", "isotope": "139La", "quadrupole_coupling_size_MHz": 47.8, "highest_NQR_line_MHz": 10.2}, "La3": {"Vzz_1e21_V_per_m2": -1.78, "asymmetry": 0.14, "Vzz_axis": "along a", "isotope": "139La", "quadrupole_coupling_size_MHz": 8.89, "highest_NQR_line_MHz": 1.9}, "La4": {"Vzz_1e21_V_per_m2": -11.3, "asymmetry": 0.94, "Vzz_axis": "along b", "isotope": "139La", "quadrupole_coupling_size_MHz": 56.3, "highest_NQR_line_MHz": 10.9}, "Rh": {"Vzz_1e21_V_per_m2": -7.34, "asymmetry": 0.59}, "Si1": {"Vzz_1e21_V_per_m2": -3.2, "asymmetry": 0.81}, "Si2": {"Vzz_1e21_V_per_m2": -1.51, "asymmetry": 0.28}, "Si3": {"Vzz_1e21_V_per_m2": 3.0, "asymmetry": 0.95}}}, "ground_state": {"method": "r²SCAN", "program": "dft", "energy_above_hull_meV_per_atom": 69, "magnetic_order": "ferromagnetic", "kind_of_order_is_decided_in_this_method": false}, "notes_on_the_results": {"notes": ["At La1, a coarser mesh of k-points changes the gradient by 5%.", "At Rh, Si1, Si2 and Si3, a coarser mesh of k-points may change the gradient by up to a quarter, or by 0.04 × 10²¹ V/m² where it is small.", "Where the asymmetry is near 1, Vzz's sign and axis say little.", "The remaining notes are on the crystal's structure and ground state.", "The magnetic order is undecided, since the lowest states are too close to rank with confidence."]}, "run_times": {"this_property": ["r²SCAN single point with electric field gradients, 2 runs (8 atoms, spin-polarised): 82 s (880 k-points) and 2.7 min (1,800 k-points) on 16 vCPUs (AMD EPYC)."]}}